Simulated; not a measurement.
{"fragment": "SiI", "formula": "SiI", "covered_by": "Si*, 24 in the cell, or 17.6 a nm²", "face": "C54-TiSi₂(111)", "about": "Part of a network of reactions for the thermal atomic layer deposition of TiSi2 on itself. The slab was cut from the crystal at rev-vdW-DF2's lattice (a = 4.805, b = 8.267, c = 8.541 Å), and is 6.9 Å thick, with its lowest 42% of atoms held and Si outermost. In rev-vdW-DF2 it had the lowest surface energy of 26 endings of 9 low-index faces that aren't polar, each in its smallest cell, at chemical potentials midway between those of the film's equilibria with its two neighbouring solids. In rev-vdW-DF2's tests of this slab with Cl, CO and an adatom, a finer k-mesh than the energies' moved an energy of adsorption by up to 0.01 eV (1.1%), a wider cell (where the site was the same) by 0.006 eV (0.5%), and more held layers by 0.04 eV (3.5%), where the percentages are of those energies' mean size. The film is taken to be this form of the crystal, though it may grow in another, or be amorphous.", "method": "Plane-wave PAW DFT in our DFT code. rev-vdW-DF2 made the structures and vibrations, from starts that learned potentials proposed, and r²SCAN+rVV10, optB88-vdW and RPBE are single points on those structures. optB88-vdW is close kin to rev-vdW-DF2, so their agreement shows little. RPBE has no dispersion, so it binds large fragments too weakly, to the slab and to each other. A star marks what is adsorbed. Energies are electronic, with no zero-point energy unless they say so. PET-MAD ran with D3 dispersion. The slab is Ti24Si48, with its lowest 30 atoms held, in a cell of 1.36 nm² by 25 Å, with a dipole correction. Its k-mesh is 2×2 shifted for structures and 3×3 for energies, which are extrapolated from a Gaussian smearing of 0.2 eV. Each energy had a search for lower electronic states. rev-vdW-DF2's also tested for a magnet, and the other methods have spin only where it found one. In a bond or a structure the slab's atoms are marked (s) and the layer's (l), and z is from the slab's highest atom under the layer alone. Atoms count as bonded within 1.22 times the sum of their covalent radii plus 0.1 Å, and hollows of different stacking aren't told apart. Wavenumbers are with the slab held still, so by the reduced mass the stretch of a bond to one of its atoms is too low, by up to about half where that atom is much the lighter. The layer is held still too, so the stretch of a heavy atom's bond to one of its light atoms can be several times too low. The layer serves as the surface. Its atoms stay near their places in the lowest arrangement found in which all touch the slab, and none of the slab's moves by over about 1.8 Å. Each energy is taken against that layer alone. Whatever the equation names is added to the whole layer. Whether such a layer would form, or last at a process's temperature, isn't tested here.", "the_layer_alone_in_rev-vdW-DF2": {"copies_by_their_bonds": {"Si to 1 Si": 9, "Si to 2 Si and 1 Ti": 6, "Si to 4 Si and 2 Ti": 3, "Si to 3 Si and 2 Ti": 2, "Si to 2 Si": 1, "Si to 2 Si and 2 Ti": 1, "Si to 3 Si and 1 Ti": 1, "Si to 1 Si and 1 Ti": 1}, "contacts_of_bonding_length_between_copies": {"Si–Si": 41}, "it_rebuilds_the_face": "It moves atoms of the slab by up to about 1.1 Å."}, "known_errors": ["Against 9 binding energies of H, O and small molecules on Ru, Rh and Ir, derived from measurements, the mean absolute error was 0.33 eV (29% of the mean size) in rev-vdW-DF2, 0.49 (43%) in r²SCAN+rVV10, 0.33 (29%) in optB88-vdW and 0.29 (25%) in RPBE. In rev-vdW-DF2, all of them were too strong. RPBE's error is mostly that of NH₃ and two alkanes, which it binds too weakly or not at all. In rev-vdW-DF2, 7 differences between them of over 0.2 eV (0.61 on average) were 25% off, and 100% had the right sign. So rev-vdW-DF2 missed our pass mark (0.2 eV and 25%, with differences under 50% off and 85% right in sign). Trends between faces are barely tested. No measured case had a halogen, a precursor or a large ligand, or was on Mo or a compound.", "That check is of clean faces. Among spectators only two values were checked, water's binding among O on Ru and CO's barrier to burning among O on Rh (with 0.44 of a layer, against the measured 0.5), and the mean absolute error was 0.18 eV (20% of the mean size) in rev-vdW-DF2, 0.33 (37%) in r²SCAN+rVV10, 0.18 (21%) in optB88-vdW and 0.27 (30%) in RPBE. These are too few for a pass.", "A lower arrangement may exist. A fragment that is no step's reactant has seldom had such a start.", "Of 161 random states and tops on covered faces, a search twice as long from another seed found one lower by over 0.1 eV for 29 (18%), by 1.12 eV at most, and only a higher one for 25. It found one for 1 of the 2 that had none.", "In 14 random cases with no spin in the narrower cells, VASP's r²SCAN+rVV10 gave the saddles' heights over their two ends within 0.008 eV of this program's on average (1.0% of their mean size), and 0.04 eV at worst."], "search": "The learned potential PET-MAD relaxed 40 starts, and then 16 changes to the lowest. Another learned potential relaxed the lowest again, with more starts. DFT relaxed 5 of the proposed structures.", "reaction": "SiH4(g) + HI(g) → SiI* + 2.5 H2(g)", "its_energy_eV": {"covered": {"rev-vdW-DF2": -1.93, "r²SCAN+rVV10": -1.76, "optB88-vdW": -2.06, "RPBE": -1.24, "range": "0.82 eV, 47% of their mean size (0.30 eV without RPBE)", "signs": "agree"}, "clean": {"rev-vdW-DF2": -1.13, "r²SCAN+rVV10": -1.01, "optB88-vdW": -0.99, "RPBE": -0.52}}, "rise_from_the_clean_face_eV": {"rev-vdW-DF2": -0.8, "r²SCAN+rVV10": -0.74, "optB88-vdW": -1.08, "RPBE": -0.72, "range": "0.36 eV, 43% of their mean size (0.34 eV without RPBE)", "signs": "agree"}, "in_rev-vdW-DF2": {"bonded": "Si to 3 Si", "bonded_on_the_clean_face": "Si to 3 Si and 2 Ti", "bonds_to_the_slab_Å": {"Si1–Si(l)": [2.35, 2.35, 2.37]}, "own_bonds_Å": {"Si1–I2": 2.52}, "bader_charge_e": -0.14, "bader_charges_e": {"Si1": 0.31, "I2": -0.45}, "work_function_eV": {"the_layer_alone": 4.53, "with_it": 4.74}, "wavenumbers_cm-1": "26 35 90 282 345 355", "structure_Å": "Si1 0.00 0.00 2.50; I2 -0.13 1.18 4.71; Si(l) 1.34 -1.91 2.25; Si(l) 0.56 1.55 0.79; Si(l) -2.14 -0.17 1.53"}, "doubts": ["Some of these results are doubtful; see the notes after them."], "notes_on_the_results": {"doubts": ["SiI* moves distant atoms of the slab or the layer by up to 1.54 Å, so its energy may include a change of the face itself."]}, "run_times": ["a search for a fragment's layers with the learned potential PET-MAD (102 atoms): 2,171 s on 16 vCPUs (AMD EPYC).", "anneals by molecular dynamics, and relaxations with a learned potential, and not DFT (96 atoms): 147 s on one shared H100.", "relaxations with a learned potential, and not DFT, 2 runs (96 to 98 atoms): 1 to 13 s each on one shared H100.", "rev-vdW-DF2 relaxation of a slab in our DFT code, 10 runs (96 to 98 atoms): 84 to 329 s each on 16 vCPUs (AMD EPYC, Intel Xeon).", "rev-vdW-DF2 single point on a slab in our DFT code, with a search for lower electronic states, 4 runs (96 to 98 atoms): 23 to 548 s each on 16 vCPUs (AMD EPYC, Intel Xeon).", "a search for a fragment's poses with the learned potential PET-MAD (98 atoms): 246 s on 16 vCPUs (AMD EPYC).", "r²SCAN+rVV10 single point on a slab in our DFT code, with a search for lower electronic states, 2 runs (96 to 98 atoms): 120 to 311 s each on 16 vCPUs (AMD EPYC, Intel Xeon).", "optB88-vdW single point on a slab in our DFT code, with a search for lower electronic states, 2 runs (96 to 98 atoms): 63 to 163 s each on 16 vCPUs (AMD EPYC, Intel Xeon).", "RPBE single point on a slab in our DFT code, with a search for lower electronic states, 2 runs (96 to 98 atoms): 35 to 217 s each on 16 vCPUs (AMD EPYC, Intel Xeon).", "rev-vdW-DF2 force constants of an adsorbate by finite differences in our DFT code (98 atoms): 126 s on 16 vCPUs (AMD EPYC)."]}